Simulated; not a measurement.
{"formula": "RbPb2Br5", "space_group": "I4/mcm", "property": "relaxed structure and ground state", "method": {"name": "MS2", "program": "VASP 6.6.1", "in_general": "The crystal is relaxed with density functional theory in VASP, a plane-wave PAW code, using MS2, a meta-GGA functional, with spin. DFT starts from a learned potential's guess (PET-MAD or PET-OMat) where that lies near the starting structure, and from the starting structure too where the guess goes far. A few collinear magnetic orders are tried wherever a moment survives, and the relaxation keeps the starting symmetry unless such an order lowers it. All this is at 0 K, for perfectly ordered crystals, without zero-point energy, spin–orbit coupling, a Hubbard U or long-range dispersion forces. VASP gives the energies, forces and stresses, and our own optimiser moves the atoms and the cell, with the stress corrected for the finite cutoff. In our tests, runs on one structure settled in states up to 0.17 eV per atom apart, and volumes were up to 8% too small.", "caveats": ["Spin–orbit coupling, which is left out, may narrow this gap. In our tests on 186 insulators with lead, pooled over methods from PBE and r²SCAN to hybrids and G₀W₀, it took 0.3 eV off the gap in the median, and up to 1.4."]}, "values": {"volume_Å3_per_atom": 32.82, "density_g_per_cm3": 5.69, "formation_energy_eV_per_atom": -1.154, "band_gap_eV": 3.23, "least_direct_gap_eV": 3.44, "magnetic_order": "none"}, "structure": {"cell": {"a": 8.398, "c": 14.891}, "sites": [["Rb", "4a", 0, 0, 0.25], ["Pb", "8h", 0.164, 0.664, 0], ["Br", "4c", 0, 0, 0], ["Br", "16l", 0.1552, 0.6552, 0.3677]], "relaxed_in": "MS2", "starting_structure": "a measured one from the Crystallography Open Database", "before_relaxation": {"space_group": "I4/mcm", "cell": {"a": 8.41, "c": 14.5}, "sites": [["Rb", "4a", 0, 0, 0.25], ["Pb", "8h", 0.158, 0.658, 0], ["Br", "4c", 0, 0, 0], ["Br", "16l", 0.163, 0.663, 0.365]]}}, "measured": ["Measured at an unlisted temperature: a = 8.410 Å and c = 14.500 Å (Journal of the Chemical Society, page 119, 1937; COD 1010211). Cells that old were often given in kX units, and so may be 0.2% too short. The relaxed volume is 2.4% larger. In the measured cell, the relaxed fractional coordinates put every atom within 0.11 Å of its measured place."], "notes_on_the_results": {"notes": ["Relaxed RbPb₂Br₅: space group I4/mcm, 16 atoms in the primitive cell, 32.82 Å³ per atom, 5.69 g/cm³", "Neighbours: Rb has 10 Br (8 at 3.63 and 2 at 3.72 Å). Pb has 8 Br (2 at 2.91, 2 at 3.14 and 4 at 3.33 Å). Br1 has 4 Pb at 3.14 Å and 2 Rb at 3.72 Å. Br2 has 3 Pb (1 at 2.91 and 2 at 3.33 Å) and 2 Rb at 3.63 Å. The shortest Pb–Pb distance is 3.90 Å.", "Formation energy: −1.154 eV per atom, from bcc Rb (space group Im-3m), fcc Pb (space group Fm-3m) and solid Br₂ (space group Cmce).", "Magnetism: no moments survive from a start with parallel spins.", "Band gap (MS2): 3.23 eV, indirect, from a point near k = (0.55, 0, 0.04) to the zone-boundary point k = (0, 0, 1). The least direct gap is 3.44 eV, at the zone-boundary point k = (0, 0, 1). Spin–orbit coupling, which is left out, may narrow this gap. In our tests on 186 insulators with lead, pooled over methods from PBE and r²SCAN to hybrids and G₀W₀, it took 0.3 eV off the gap in the median, and up to 1.4. Here k is in the reciprocal axes of the conventional cell."]}, "run_times": {"this_calculation": ["VASP, MS2 single point, 2 runs (16 atoms): 7.8 min (16 k-points, spin-polarised, light settings) and 10 min (36 k-points) on 4 vCPUs.", "The learned potential PET-OMat, finite-difference Hessian to precondition DFT's relaxation (16 atoms): 9 s on 4 vCPUs (Intel Xeon).", "VASP, MS2 relaxation (16 atoms, 16 k-points, 3 steps): 4.9 min on 16 vCPUs (AMD EPYC).", "VASP, MS2 single point with band energies (16 atoms, 16 k-points, bands at 95 k-points): 17 min on 16 vCPUs (AMD EPYC).", "Together these used 6.9 vCPU-hours."]}}